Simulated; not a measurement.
{"formula": "RaPb4S5", "space_group": "Immm", "property": "effective masses", "method": {"name": "r²SCAN+rVV10 without spin–orbit coupling or phonons, as the bare bands' conductivity masses, averaged over each edge's carriers at 300 K", "program": "The DFT code and BoltzTraP2 26.3.1", "known_error": "Without spin–orbit coupling, masses in compounds of Tl, Pb, Bi, Po or At can be far off, and in our tests on two lead chalcogenides were about four times the measured ones or more."}, "notes": ["A carrier's mass is the harmonic mean over directions.", "The distance to the next band is the least at one k-point, among the states within 0.1 eV of the edge.", "Spin–orbit coupling on its heavy atoms can change the masses markedly.", "Coordinates of k are in the reciprocal axes of the conventional cell.", "The remaining notes are on the crystal's structure and ground state.", "Nearly all the compounds of Ra from which the hull is built are copies of like elements' compounds, so a missing competing phase is likelier than usual.", "Without spin–orbit coupling, the gap in r²SCAN+rVV10 of a compound of Pb, Bi or Po can be far wider than the real one, as it is in PbTe and Bi₂Te₃.", "With spin–orbit coupling a gap in r²SCAN+rVV10 is usually too narrow, so it needn't be nearer the real one than the gap without."], "values": {"electron_mass_mₑ": 0.41, "electron_masses_by_direction_mₑ": {"along a": 0.26, "along b": 0.39, "along c": 1.3}, "electron_density_of_states_mass_mₑ": 0.67, "effective_density_of_conduction_states_at_300_K_per_cm3": 1.4e+19, "conduction_bottom_at": "near k = (0, 0.44, 1)", "distance_to_the_next_conduction_band_eV": 0.11, "hole_mass_mₑ": 0.34, "hole_masses_by_direction_mₑ": {"along b": 0.25, "along c": 0.38, "along a": 0.43}, "hole_density_of_states_mass_mₑ": 0.57, "effective_density_of_valence_states_at_300_K_per_cm3": 1.1e+19, "valence_top_at": "zone-boundary point k = (0.5, 0.5, 0.5)", "distance_to_the_next_valence_band_eV": 0.45}, "structure": {"cell": {"a": 4.271, "b": 6.098, "c": 21.562}, "sites": [["Ra", "2a", 0, 0, 0], ["Pb", "4i", 0, 0, 0.2032], ["Pb", "4i", 0, 0, 0.3966], ["S", "2d", 0.5, 0, 0.5], ["S", "4j", 0.5, 0, 0.1106], ["S", "4j", 0.5, 0, 0.3033]], "relaxed_in": "r²SCAN+rVV10", "starting_structure": "a guess, made by putting other elements into another crystal's structure, with its cell estimated from like compounds, by learned potentials and a fit to DFT's volumes"}, "ground_state": {"method": "r²SCAN+rVV10", "program": "dft", "energy_above_hull_meV_per_atom": 23, "magnetic_order": "none"}, "run_times": {"this_property": ["r²SCAN+rVV10 single point with band energies, 2 runs (10 atoms, 36 k-points): 41 s (bands at 1 k-point) and 42 s (bands at 48 k-points) on 4 vCPUs (Intel Xeon).", "r²SCAN+rVV10 single point with band energies, 5 runs (10 atoms, 36 k-points): from 11 s (bands at 164 k-points) to 59 s (bands at 320 k-points) on 16 vCPUs, summing to 2.7 min.", "BoltzTraP2, band interpolation and Boltzmann transport (10 atoms, 4 bands, 686 irreducible k-points): 31 s on 4 vCPUs (Intel Xeon).", "Together these used 51 vCPU-minutes."]}}